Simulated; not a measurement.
{"formula": "LaMg2GaGe", "space_group": "I4mm", "property": "Bader charges", "method": {"name": "r²SCAN, with Bader's analysis of the density", "program": "our DFT code", "known_error": "In our tests on over 100 crystals, our DFT code's and VASP's mean charges of an element differed by 0.01 e in the median, and by about 0.3 e at most, in perchlorates, where our DFT code's match a calculation with all the electrons."}, "notes": ["A Bader charge is not an oxidation state: in a salt it's usually smaller, and in an alloy it also counts how the atoms share the space.", "Our own script averages the atoms' charges, and gives any maximum of the density on a bond between two like atoms of a non-metal or metalloid to those atoms.", "Electrons between the atoms, as in an electride, count as an atom's unless the density has a maximum there."], "caution": "The crystal's structure or ground state is in some doubt; see the notes after the results.", "values": {"mean_charges_e": {"La": 1.4, "Mg": 1.45, "Ga": -2.11, "Ge": -2.2}, "mean_basin_volumes_Å3": {"La": 25.2, "Mg": 7.4, "Ga": 36.2, "Ge": 36.7}}, "structure": {"cell": {"a": 4.404, "c": 11.645}, "sites": [["La", "2a", 0, 0, 0], ["Mg", "4b", 0, 0.5, 0.2483], ["Ga", "2a", 0, 0, 0.3882], ["Ge", "2a", 0, 0, 0.6032]], "relaxed_in": "r²SCAN", "starting_structure": "a calculated one from the Open Quantum Materials Database"}, "ground_state": {"method": "r²SCAN", "program": "our DFT code", "energy_above_hull_meV_per_atom": 18, "magnetic_order": "ferromagnetic"}, "notes_on_the_results": {"notes": ["The remaining notes are on the crystal's structure and ground state.", "DFT often gives a metal weak moments that the real one lacks, so this one's may not be real."]}, "run_times": {"this_property": ["Our DFT code, r²SCAN single point with Bader charges (5 atoms, 864 k-points, spin-polarised): 91 s on 4 vCPUs (AMD EPYC)."]}}